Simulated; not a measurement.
{"film": "amorphous In–Ga–Zn oxide (In:Ga:Zn = 3:1:1)", "defect": "one H in an oxygen vacancy", "method": "Plane-wave PAW DFT in VASP 6.6.1, with the potentials In_d, Ga_d_GW, Zn, O and H, at 450 eV, in a periodic amorphous cell of about 72 metal atoms, made self-consistent at the one k-point (¼, ¼, ¼). Each run begins with a rough one in PBEsol, which in a charged cell gives a BRMIX warning, as it starts from neutral atoms. Every run is a single point at a structure that r²SCAN relaxed in our DFT code, in a cell that a learned potential had quenched. A defect's structure is a minimum from a search about one site. It needn't be the lowest there, nor its charge the stable one. The cell has one defect for about 100 O, and a uniform background cancels any charge. Its O are matched to the perfect film's by the least movement, which also names any vacant site, and a distance from the defect is from the nearest of that site and its H. r²SCAN and LAK are meta-GGAs, and HSE06 is a screened hybrid. A quadrupole coupling, as NMR sees it, is C_Q = eQV_zz/h, where V_zz is the largest principal value in size of the electric field gradient at the nucleus, with the atoms at rest and no spin. η is that tensor's asymmetry, from 0 to 1, and near 1 the sign of C_Q means little. Q is 2.85783 for ²H, −25.58 for ¹⁷O, 772 for ¹¹⁵In, 107 for ⁷¹Ga and 122 for ⁶⁷Zn, in mb (Pyykkö, Mol. Phys. 116, 1328, 2018), the last good to 8%. The cores are frozen, so their polarisation is left out. The atoms described are any H, any hydroxyl's O, the nearest metal to any H on metal and, where electrons are trapped, the nearby metal or pair of metals whose spheres gain most s electrons in r²SCAN. Beside an H, those must also match the metals that hold the electrons in our DFT code. If that leaves no O or no metal, the most changed one is added, which is that within 4 Å whose 1s level the defect moves most, up or down. In, Ga and Zn count as bonded to O within 2.65, 2.35 and 2.5 Å, and to H within 2.45, 2.2 and 2.25, and H to O within 1.3.", "film's_making": "The film is modelled by 8 cubic, periodic and stoichiometric cells of 168 atoms, with no surface and no hydrogen of their own. A learned potential cooled each from a melt, at 10 K/ps from 1,900 to 700 K, at no pressure. r²SCAN relaxed the cells to zero pressure, though a cube keeps a shear stress of about 1 GPa, and aged them: it put a vacancy (neutral, and +2) or a proton at each O, or a hydride beside each metal atom, relaxed, undid that and relaxed again, and kept any form that was over 0.04 eV lower with no O–O or metal–metal bond. A wider search can still find lower ones. A sputtered or ALD film isn't made so, and its structure may differ.", "known_errors": "Against PySCF's r²SCAN with all electrons in 11 small molecules, the gradients at In, Ga and Zn were on average 10 to 12% too small with the usual potentials, and 2 to 4% with semicore ones, which free the next s and p shells. With either they were about 4% too small at O, and 3% too large at H. In four cells of amorphous InGaZnO₄, semicore potentials raised In's by 10%, Ga's by 9% and Zn's by 4%. No value here is corrected for that. In five defects' cells with the usual potentials, a cutoff of 600 eV or four k-points moved an element's in r²SCAN by under 1% on average. No larger cell was tried, and no second code has repeated a film.", "lab_check": "Against seven measured couplings of Zn, Ga and O in crystalline oxides and hydroxides, r²SCAN's median miss was 20%, which misses our bar of 15%, LAK's 20% and HSE06's 18%. r²SCAN's were 20 to 26% too small at three Ga, 43% at the one Zn, and up to 17% too large at three O. With semicore potentials, which we tried afterwards, its median miss was 18%. We found none at In or H, or in a film.", "series": "Quadrupole couplings: single H atoms in oxygen vacancies in amorphous In–Ga–Zn oxide (In:Ga:Zn = 3:1:1)", "cell": {"name": "cell 8, site 108, from a later search", "atoms_with_no_defect": "In42 Ga14 Zn14 O98", "side_Å": 12.97, "film's_density_g/cm³": 6.27}, "charge": "−1", "hydrogen_is": "H on metal", "metals_about_the_vacant_site_in_the_perfect_film": "In2Zn2", "atoms_within_4_Å_of_the_defect_or_described_below,_by_their_numbers_in_this_cell,_xyz_in_Å": "the vacant site: 0.33 0.14 -1.88; H 167: 0.00 0.00 0.00; Zn 56: 0.37 0.80 1.37; Zn 65: 1.19 1.54 -1.63; In 38: -0.97 -1.36 -0.59; In 22: 1.91 -0.74 -2.53; Zn 66: -1.25 0.98 -3.24; O 108: 0.32 2.34 0.06; O 134: -2.06 -0.11 -1.91; O 114: 2.27 0.06 1.12; O 129: 0.42 2.38 -3.25; O 72: 0.90 -2.31 -0.93; O 85: -1.24 -1.89 1.42; O 98: -2.31 1.28 0.74; O 154: -0.22 0.00 -4.64; O 73: -0.61 0.61 3.03; In 9: 2.33 -2.16 0.65; O 117: 2.87 0.74 -3.96; O 104: 2.89 2.42 -1.00; In 10: -1.62 3.20 0.24; O 81: 3.74 -1.03 -1.17; O 149: 2.32 -2.62 -3.29; In 29: 0.94 1.67 -5.21; In 17: -3.63 0.87 -0.92; In 12: -1.13 -1.39 3.44; O 97: -2.24 -3.09 -0.87; In 20: 3.91 0.80 -0.17", "about_this_form": ["In r²SCAN this form's highest filled level lies over the conduction edge or within 0.3 eV of it, so in a larger cell the band may take its electrons.", "Its H is bonded as at charge +1, and metals nearby trap the two further electrons. Except in Ga-rich films with no In, such forms nearly always lie over their site's form at +1 in HSE06, even with the Fermi level at the conduction edge."], "nuclei": [{"nucleus": "²H of atom 167", "is": "an H on metal", "neighbours_(and_how_many_O_each_metal_has)": "Zn at 1.63 Å (3 O), In at 1.77 Å (4 O); nearest O at 2.36 and 2.53 Å", "C_Q_MHz": {"r²SCAN": 0.094, "LAK": 0.097, "HSE06": 0.097}, "η": {"r²SCAN": 0.2, "LAK": 0.19, "HSE06": 0.2}}, {"nucleus": "¹⁷O of atom 85", "is": "the most changed O within 4 Å", "neighbours_(and_how_many_O_each_metal_has)": "In at 2.04 Å (5 O), In at 2.08 Å (6 O), In at 2.10 Å (4 O)", "from_the_defect_Å": 2.67, "in_the_perfect_film": "In at 2.08 Å (5 O), In at 2.12 Å (5 O), In at 2.13 Å (6 O)", "moved_from_there_Å": 0.3, "in_the_perfect_film_in_r²SCAN": {"C_Q_MHz": 5.44, "η": 0.49}, "C_Q_MHz": {"r²SCAN": 4.6, "LAK": 4.13, "HSE06": 4.95}, "η": {"r²SCAN": 0.52, "LAK": 0.55, "HSE06": 0.48}}, {"nucleus": "⁶⁷Zn of atom 56", "is": "the nearest metal to an H on metal", "neighbours": "O at 1.93, 2.02 and 2.06 Å; H at 1.63 Å; nearest metal Zn at 3.20 Å", "from_the_defect_Å": 1.63, "in_the_perfect_film": "O at 1.89, 1.93 and 1.96 Å; nearest metal Ga at 3.12 Å", "moved_from_there_Å": 0.24, "in_the_perfect_film_in_r²SCAN": {"C_Q_MHz": 48.8, "η": 0.31}, "C_Q_MHz": {"r²SCAN": -19.9, "LAK": -20.2, "HSE06": -20.6}, "η": {"r²SCAN": 0.38, "LAK": 0.36, "HSE06": 0.34}}, {"nucleus": "¹¹⁵In of atom 22", "is": "a metal with a share of the trapped electrons", "neighbours": "O at 2.07, 2.27, 2.30 and 2.46 Å; nearest metal Zn at 2.55 Å", "from_the_defect_Å": 1.92, "in_the_perfect_film": "O at 2.03, 2.09, 2.09, 2.21 and 2.35 Å; nearest metal Zn at 3.01 Å", "moved_from_there_Å": 0.21, "s_electrons_gained_in_r²SCAN": 0.2, "in_the_perfect_film_in_r²SCAN": {"C_Q_MHz": 291, "η": 0.74}, "C_Q_MHz": {"r²SCAN": -458, "LAK": -465, "HSE06": -483}, "η": {"r²SCAN": 0.45, "LAK": 0.43, "HSE06": 0.45}}, {"nucleus": "⁶⁷Zn of atom 65", "is": "a metal with a share of the trapped electrons", "neighbours": "O at 1.98, 2.02 and 2.06 Å; nearest metal In at 2.55 Å", "from_the_defect_Å": 1.66, "in_the_perfect_film": "O at 1.91, 1.93, 1.95 and 2.09 Å; nearest metal In at 2.81 Å", "moved_from_there_Å": 0.32, "s_electrons_gained_in_r²SCAN": 0.05, "in_the_perfect_film_in_r²SCAN": {"C_Q_MHz": 29.2, "η": 0.36}, "C_Q_MHz": {"r²SCAN": 11.4, "LAK": 12.1, "HSE06": 12.5}, "η": {"r²SCAN": 0.87, "LAK": 0.81, "HSE06": 0.8}}], "other_atoms_within_4_Å": {"columns": "the atom (and its neighbours), its distance from the defect in Å, C_Q in MHz in the perfect film in r²SCAN, the same here in r²SCAN, LAK and HSE06, and η here in r²SCAN", "rows": ["In 38 (4 O and 1 H, was 5 O) 1.77 281 218 217 226 0.61", "Zn 66 (4 O) 2.24 29.7 27.6 28.2 28.2 0.64", "O 108 (In2Zn2) 2.36 2.26 1.54 1.50 1.61 0.88", "O 134 (In2Zn) 2.40 3.90 5.17 4.82 5.37 0.20", "O 114 (In2GaZn) 2.53 -1.28 -1.26 -1.23 -1.29 0.34", "O 129 (In2Zn2, was In2Zn) 2.62 4.13 3.16 2.91 3.27 0.65", "O 72 (In4) 2.65 2.64 3.52 3.36 3.87 0.42", "O 98 (In3) 2.74 3.72 4.72 4.54 4.85 0.39", "O 154 (InGaZn) 2.81 -3.26 3.01 2.80 3.18 0.91", "O 73 (In2Zn) 3.15 4.51 4.61 4.35 4.76 0.28", "In 9 (6 O) 3.24 185 -187 -186 -199 0.94", "O 117 (In2Zn2, was InZn2) 3.33 4.87 3.72 3.57 3.94 0.17", "O 104 (In2Zn2) 3.54 3.49 2.89 2.65 -3.06 0.94", "In 10 (5 O) 3.59 128 138 138 143 0.53", "O 81 (In3Ga) 3.68 3.78 -3.69 -3.45 -3.84 0.70", "O 149 (In3) 3.69 5.24 5.06 4.56 5.35 0.15", "In 29 (6 O, was 5 O) 3.71 229 314 311 327 0.51", "In 17 (5 O) 3.84 208 180 179 191 0.34", "In 12 (6 O) 3.88 -239 234 234 247 0.65", "O 97 (In3Zn) 3.91 0.90 -0.77 -0.75 -0.74 0.46", "In 20 (5 O) 3.99 196 188 185 199 0.37"]}, "run_times": ["r²SCAN ground state, with core levels and field gradients, in VASP, 2 runs (168 atoms): 494 to 690 s each on 16 vCPUs (AMD EPYC).", "LAK ground state, with core levels and field gradients, in VASP (168 atoms): 1,116 s on 16 vCPUs (AMD EPYC).", "HSE06 ground state, with core levels and field gradients, in VASP (168 atoms): 3,950 s on 16 vCPUs (AMD EPYC)."]}